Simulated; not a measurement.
{"conductor": "NbP (TaAs type)", "space_group": "I4_1md (109)", "shape": "a free-standing (100) film", "atoms_in_the_bare_cut's_repeat": "Nb8P8", "nominal_thickness_nm_at_r²SCAN's_lattice": 0.67, "series": ["The (100) films of NbP (TaAs type)", "Conductors' bare films of about 0.7 nm in thickness"], "about": "The ballistic conductance counts the channels that are open along the current, with the atoms at rest. It's the most that this perfect periodic structure could pass, with ideal contacts, and isn't a resistivity: a real line conducts far less once it's longer than a mean free path, and roughness can scatter its surface's states most.", "method": "Plane-wave PAW DFT in VASP, in r²SCAN, PBEsol, RPBE and PBEsol+SOC, at 450 eV, with the datasets P and Nb_pv, about 15 Å of vacuum and no dipole correction. The structure is r²SCAN's, and in PBEsol and RPBE it's scaled evenly to that method's own bulk volume, without being relaxed again. PBEsol+SOC adds spin–orbit coupling to PBEsol's converged potential, without further self-consistency. The self-consistent run, which gives the work function, has a Gaussian smearing of 0.06 eV, and k-points that span 60 Å or more. In its fixed potential we took the bands and their slopes at 90 k-points in r²SCAN. Our own script then continued each level linearly across its cell of that mesh, found the chemical potential at 300 K, and averaged the number of open channels over the electrons' energies. The bulk's values are calculated likewise, along the same direction, with our tests' finer mesh and shorter step, which may still leave them a few per cent too high. The nominal thickness is that of a layer that holds the conductor's atoms at the bulk's mean volume for an atom. The excess energy is at 0 K, over as much of the bulk crystal as its atoms make. 1 fΩ m² is 10⁻¹⁵ Ω m², and one quantum is 77.5 µS.", "structure_found_by": "It's a flat cut through the crystal. It keeps r²SCAN's bulk lattice along its plane, in the shortest repeat. PBEsol relaxed all its atoms, both as cut and from a shaken start with no symmetry. The shaken one ended no lower, to within 6 meV, so r²SCAN then relaxed the other. Longer repeats and other packings weren't searched, so it needn't be the lowest form, and a real film might reconstruct or break up. r²SCAN's relaxation has 0.1 eV of smearing, and k-points that span 40 Å or more. With those it also tried a start with parallel moments and one with mixed signs. No moment of 0.1 μB stayed that lowers the cell by 3 meV, so the final runs start with no spin.", "tests": "Our sums gave free electrons' exact conductance within 1% in one, two and three dimensions, but they can miscount at a node or a small gap, usually upwards, unless the mesh there is very fine. Several metals' bulk conductances are within about 1% of those that a second code, our DFT code, gave by another method, and CoSi's and CuAl2's within 3%. A finer mesh moved most tested bulks' by at most about 1%. In seven films, of Cu, Ru, Mo, NiAl, MoP, CoSi and NbAs, a cutoff of 600 eV, 5 Å more vacuum, denser k-points or a finer mesh for the bands moved r²SCAN's conductance by at most 1.1%, its excess energy by 0.4% and its work function by 0.03 eV (0.7%). ", "lab_check": "The conductance hasn't been checked against measurements. The work functions missed our check, on 24 clean faces of ten elements, in films of 1.5 nm or more, against Derry, Kern and Worth's recommended values (as arXiv:1902.07811 quotes them). On average r²SCAN's were 0.28 eV (5.9%) off, PBEsol's 0.20 eV (4.2%) and RPBE's 0.41 eV (8.7%), mostly too low, where our mark was 5%. Their changes between faces were 38 to 43% off, against a mark of 35%, though about 89% had the right sign.", "results": {"r²SCAN": {"ballistic_conductance_along": {"[010]": {"in_quanta_of_2e2_over_h_per_nm_of_width": 4.09, "per_area_of_the_cross_section_per_fOhm_m2": 0.473, "the_bulk's_per_fOhm_m2": 0.0568, "over_the_bulk's": 8.33, "quanta_with_the_chemical_potential_shifted_by_eV": {"-0.2": 3.38, "-0.1": 3.18, "+0.1": 4.43, "+0.2": 3.3}}, "[001]": {"in_quanta_of_2e2_over_h_per_nm_of_width": 2.39, "per_area_of_the_cross_section_per_fOhm_m2": 0.276, "the_bulk's_per_fOhm_m2": 0.0256, "over_the_bulk's": 10.8, "quanta_with_the_chemical_potential_shifted_by_eV": {"-0.2": 1.5, "-0.1": 1.45, "+0.1": 2.93, "+0.2": 2.65}}}, "density_of_states_at_the_chemical_potential_per_eV_and_atom_of_the_conductor": 0.601, "the_bulk's_density_of_states": 0.0444, "work_function_eV": 4.75, "excess_energy_eV_per_atom": 0.806, "excess_energy_per_nominal_surface_J_m2": 2.69}, "PBEsol": {"lengths_scaled_by": 0.9912, "ballistic_conductance_along": {"[010]": {"in_quanta_of_2e2_over_h_per_nm_of_width": 4.16, "per_area_of_the_cross_section_per_fOhm_m2": 0.485, "the_bulk's_per_fOhm_m2": 0.0604, "over_the_bulk's": 8.04, "quanta_with_the_chemical_potential_shifted_by_eV": {"-0.2": 4.24, "-0.1": 3.64, "+0.1": 4.69, "+0.2": 3.54}}, "[001]": {"in_quanta_of_2e2_over_h_per_nm_of_width": 2.36, "per_area_of_the_cross_section_per_fOhm_m2": 0.275, "the_bulk's_per_fOhm_m2": 0.0272, "over_the_bulk's": 10.1, "quanta_with_the_chemical_potential_shifted_by_eV": {"-0.2": 1.46, "-0.1": 1.69, "+0.1": 3.06, "+0.2": 2.82}}}, "density_of_states_at_the_chemical_potential_per_eV_and_atom_of_the_conductor": 0.642, "the_bulk's_density_of_states": 0.0478, "work_function_eV": 4.7, "excess_energy_eV_per_atom": 0.845, "excess_energy_per_nominal_surface_J_m2": 2.87}, "RPBE": {"lengths_scaled_by": 1.0047, "ballistic_conductance_along": {"[010]": {"in_quanta_of_2e2_over_h_per_nm_of_width": 4.09, "per_area_of_the_cross_section_per_fOhm_m2": 0.47, "the_bulk's_per_fOhm_m2": 0.0584, "over_the_bulk's": 8.06, "quanta_with_the_chemical_potential_shifted_by_eV": {"-0.2": 3.96, "-0.1": 3.52, "+0.1": 4.46, "+0.2": 3.28}}, "[001]": {"in_quanta_of_2e2_over_h_per_nm_of_width": 2.38, "per_area_of_the_cross_section_per_fOhm_m2": 0.274, "the_bulk's_per_fOhm_m2": 0.0266, "over_the_bulk's": 10.3, "quanta_with_the_chemical_potential_shifted_by_eV": {"-0.2": 1.47, "-0.1": 1.62, "+0.1": 2.94, "+0.2": 2.69}}}, "density_of_states_at_the_chemical_potential_per_eV_and_atom_of_the_conductor": 0.661, "the_bulk's_density_of_states": 0.0503, "work_function_eV": 4.54, "excess_energy_eV_per_atom": 0.712, "excess_energy_per_nominal_surface_J_m2": 2.35}, "PBEsol+SOC": {"lengths_scaled_by": 0.9912, "ballistic_conductance_along": {"[010]": {"in_quanta_of_2e2_over_h_per_nm_of_width": 4.07, "per_area_of_the_cross_section_per_fOhm_m2": 0.475, "the_bulk's_per_fOhm_m2": 0.054, "over_the_bulk's": 8.79, "quanta_with_the_chemical_potential_shifted_by_eV": {"-0.2": 4.25, "-0.1": 3.63, "+0.1": 4.54, "+0.2": 3.45}}, "[001]": {"in_quanta_of_2e2_over_h_per_nm_of_width": 2.3, "per_area_of_the_cross_section_per_fOhm_m2": 0.268, "the_bulk's_per_fOhm_m2": 0.0248, "over_the_bulk's": 10.8, "quanta_with_the_chemical_potential_shifted_by_eV": {"-0.2": 1.42, "-0.1": 1.65, "+0.1": 3.02, "+0.2": 2.58}}}, "density_of_states_at_the_chemical_potential_per_eV_and_atom_of_the_conductor": 0.634, "the_bulk's_density_of_states": 0.0472}}, "agreement_on_the_conductance_per_area": {"[010]": {"range_across_methods_as_percent_of_their_mean": 3, "it_is": "above the bulk's in every method"}, "[001]": {"range_across_methods_as_percent_of_their_mean": 3, "it_is": "above the bulk's in every method"}}, "inside_the_film": {"about": "In r²SCAN. The shares of the conductance along [010] weigh each state by its projections on the atoms' spheres, which favour d orbitals.", "layers": 4, "spacings_of_the_top_layers_in_the_bulk_and_here_A": [[1.675, 1.548], [1.675, 1.748], [1.675, 1.548]], "percent_of_the_conductance_by_layer_from_the_top": [["Nb2P2", 31.9], ["Nb2P2", 18.1], ["Nb2P2", 18.1], ["Nb2P2", 31.9]]}, "structure_in_r²SCAN": {"repeat_A": [[3.3501, 0.0, 0.0], [0.0, 11.4742, 0.0]], "currents'_directions": {"[010]": [1.0, 0.0, 0.0], "[001]": [0.0, -1.0, 0.0]}, "atoms_A": [["P", 0.0, 1.842, 7.376], ["P", 1.675, 10.264, 7.467], ["Nb", 0.0, 8.455, 7.739], ["Nb", 1.675, 5.996, 7.728], ["P", 1.675, 7.696, 9.426], ["P", 0.0, 4.907, 9.181], ["Nb", 1.675, 2.908, 8.938], ["Nb", 0.0, -0.027, 8.958], ["P", 0.0, 1.959, 10.574], ["P", 1.675, 10.644, 10.819], ["Nb", 0.0, 8.645, 11.062], ["Nb", 1.675, 5.71, 11.042], ["P", 1.675, 7.58, 12.624], ["P", 0.0, 4.527, 12.533], ["Nb", 1.675, 2.718, 12.261], ["Nb", 0.0, 0.258, 12.272]]}, "run_times": ["r²SCAN relaxation of a bulk crystal, in VASP, 2 runs (4 atoms): 45 to 303 s each on 16 vCPUs (AMD EPYC, Intel Xeon).", "r²SCAN bands of a bulk crystal, in VASP (4 atoms): 7,764 s on 32 vCPUs (AMD EPYC).", "PBEsol relaxation of a bulk crystal, in VASP, 2 runs (4 atoms): 20 to 93 s each on 16 vCPUs (AMD EPYC).", "PBEsol bands of a bulk crystal, in VASP (4 atoms): 2,304 s on 32 vCPUs (AMD EPYC).", "RPBE relaxation of a bulk crystal, in VASP, 2 runs (4 atoms): 23 to 115 s each on 16 vCPUs (AMD EPYC).", "RPBE bands of a bulk crystal, in VASP (4 atoms): 3,705 s on 32 vCPUs (AMD EPYC).", "PBEsol bands with spin–orbit coupling of a bulk crystal, in VASP (4 atoms): 16,345 s on 32 vCPUs (Intel Xeon).", "PBEsol relaxation of a film, in VASP, 2 runs (16 atoms): 974 to 1,116 s each on 32 vCPUs (AMD EPYC, Intel Xeon).", "r²SCAN relaxation of a film, in VASP (16 atoms): 816 s on 32 vCPUs (AMD EPYC).", "r²SCAN single point of a film, in VASP, 2 runs (16 atoms): 518 to 569 s each on 32 vCPUs (AMD EPYC).", "r²SCAN bands of a film, in VASP (16 atoms): 1,806 s on 32 vCPUs (AMD EPYC).", "r²SCAN single point of a bulk crystal, in VASP (4 atoms): 216 s on 16 vCPUs (Intel Xeon).", "PBEsol bands of a film, in VASP (16 atoms): 1,101 s on 16 vCPUs (AMD EPYC).", "PBEsol single point of a bulk crystal, in VASP (4 atoms): 53 s on 16 vCPUs (Intel Xeon).", "RPBE bands of a film, in VASP (16 atoms): 464 s on 32 vCPUs (AMD EPYC).", "RPBE single point of a bulk crystal, in VASP (4 atoms): 102 s on 16 vCPUs (AMD EPYC).", "PBEsol bands with spin–orbit coupling of a film, in VASP (16 atoms): 4,881 s on 16 vCPUs (Intel Xeon)."]}